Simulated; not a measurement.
{"formula": "AgBiW2O8", "space_group": "C2/m", "property": "relaxed structure and formation energy", "method": {"name": "r²SCAN", "program": "dft", "known_error": "On oxides and halides in our tests, it missed measured formation enthalpies by 0.07 eV per atom and volumes by 1% on average. Its competing phases and elements may have used any of our builds. Put on one zero, their energies agreed within 0.13 meV per atom in nine of ten, but about one magnetic run in fifty ended in another state."}, "notes": ["A learned potential took the relaxation's first steps, and DFT finished it. No distortion of lower symmetry was looked for, except any that an order of spins or orbitals brings, so the crystal may be unstable against one.", "The values with spin–orbit coupling rest on a further run, with no atom moved. All the others leave it out. In our tests on four compounds of Pb, formation energies lay 0.12 eV per atom below measured enthalpies on average without the coupling, and 0.03 below with it.", "The hull is built from a list of measured and predicted phases of these elements, in the same method. Most of those were relaxed by a learned potential and then loosely by DFT, which in a few left the potential's cell as it was.", "In our tests the cohesive energies of 22 transition metals missed by 0.4 eV per atom on average, and a compound carries its elements' errors in proportion.", "Without spin–orbit coupling, which lowers free atoms of Tl, Pb, Bi and Po, the cohesive energy is too high.", "A label such as W1 counts that element's sites, in the structure's order.", "The formation energy is relative to fcc Ag, rhombohedral Bi, bcc W and O₂ molecules.", "Our list of phases has no other structure of this formula, so none was compared.", "r²SCAN puts Cu's and Ag's filled d levels too high, so such a compound's gap is typically 0.8 to 1.5 eV too narrow, and can close.", "With spin–orbit coupling a gap in r²SCAN is usually too narrow, so it needn't be nearer the real one than the gap without."], "values": {"formation_energy_eV_per_atom": -1.885, "energy_above_hull_meV_per_atom": 0, "cohesive_energy_eV_per_atom": 5.54, "band_gap_eV": 2.92, "gap_is_direct": false, "least_direct_gap_eV": 2.93, "density_g_per_cm3": 8.39, "volume_Å3_per_atom": 13.4, "magnetic_order": "none", "formation_energy_with_spin_orbit_eV_per_atom": -1.827, "band_gap_with_spin_orbit_eV": 2.42, "least_direct_gap_with_spin_orbit_eV": 2.49, "dimensions_of_bonding": 3, "is_polar": false, "nearest_neighbours_Å": {"W–O": 1.77, "Ag–O": 2.26, "Bi–O": 2.29}, "neighbours": {"Ag": "8 O (2 at 2.26 to 2.37 and 6 at 2.67 to 2.93 Å, the nearest two 138° apart) [3 more O at 3.43 to 3.52 Å]", "Bi": "8 O (6 at 2.29 to 2.45 and 2 at 2.87 Å)", "W1": "6 O (2 at 1.77, 2 at 1.90 and 2 at 2.19 Å) [WO₆ octahedron, uneven bonds, angles 73 to 105°]", "W2": "6 O (3 at 1.80, 1 at 2.07 and 2 at 2.10 Å) [WO₆ octahedron, uneven bonds, angles 73 to 103°]", "O1": "1 W at 1.80 Å, 1 Ag at 2.26 Å (W–O–Ag 152°) and 2 Bi at 2.87 Å", "O2": "3 W (1 at 2.07 and 2 at 2.19 Å) and 1 Ag at 2.37 Å", "O3 and O4": "1 W at 1.77 to 1.80 Å, 1 Bi at 2.29 to 2.36 Å (W–O–Bi 140 to 145°) and 1 Ag at 2.67 to 2.93 Å", "O5": "2 W at 1.90 and 2.10 Å (109° apart), 1 Bi at 2.45 Å and 1 Ag at 2.92 Å"}, "shortest_distances_of_other_pairs_Å": {"Ag–W": 3.22, "W–W": 3.26, "Bi–W": 3.67, "Ag–Bi": 3.78, "Ag–Ag": 3.91}, "lowest_mixture_of_other_formulas": [{"formula": "Bi2W2O9", "space_group": "Pbcn", "share_of_atoms": 0.542, "formation_energy_eV_per_atom": -1.993, "structure_is_from": "the Materials Project"}, {"formula": "Ag2W2O7", "space_group": "P-1", "share_of_atoms": 0.458, "formation_energy_eV_per_atom": -1.746, "structure_is_from": "the Materials Project"}], "energy_above_that_mixture_meV_per_atom": -5}, "structure": {"cell": {"a": 10.181, "b": 11.058, "c": 7.271, "beta": 128.21}, "sites": [["Ag", "4i", 0.1973, 0, 0.5128], ["Bi", "4g", 0, 0.2147, 0], ["W", "4h", 0, 0.3412, 0.5], ["W", "4i", 0.2838, 0, 0.0199], ["O", "4i", 0.0596, 0, 0.8402], ["O", "4i", 0.4798, 0, 0.66], ["O", "8j", 0.0547, 0.2437, 0.3631], ["O", "8j", 0.1732, 0.3752, 0.0956], ["O", "8j", 0.2231, 0.3789, 0.7644]], "relaxed_in": "r²SCAN", "before_relaxation": {"source": "a calculated one from the Materials Project", "space_group": "C2/m", "cell": {"a": 10.31, "b": 11.176, "c": 7.393, "beta": 127.57}, "sites": [["Ag", "4i", 0.188, 0, 0.5128], ["Bi", "4g", 0, 0.2162, 0], ["W", "4h", 0, 0.3423, 0.5], ["W", "4i", 0.2836, 0, 0.0264], ["O", "4i", 0.059, 0, 0.8458], ["O", "4i", 0.4785, 0, 0.6566], ["O", "8j", 0.0527, 0.2418, 0.3598], ["O", "8j", 0.1721, 0.3751, 0.0931], ["O", "8j", 0.2241, 0.3773, 0.7642]]}}, "notes_on_the_results": {"notes": ["Through its 8 O, Ag shares faces with 2 Bi, edges with 4 W, and corners with 2 Bi and 4 W. Through its 8 O, Bi shares faces with 2 Ag, edges with 1 Bi and 2 W, and corners with 2 Ag and 6 W. Through its 6 O, W1 shares edges with 2 Ag and 3 W, and corners with 2 Ag and 4 Bi. Through its 6 O, W2 shares edges with 2 Ag, 2 Bi and 2 W, and corners with 2 Ag and 2 Bi.", "The relaxed crystal is itself among the listed phases, one from the Materials Project, and the Materials Project or the COD lists a sample in its space group.", "No moments survive from a start with parallel spins.", "The band gap is indirect, from a point near k = (0.58, 0, −0.47) to a point near k = (0.75, 0, −0.67). At their nearest, the two edges' k-points lie 0.17 Å⁻¹ apart. The least direct gap lies at a point near k = (0.71, 0, −0.64). Here k is in the reciprocal axes of the conventional cell."]}, "run_times": {"relaxation_and_ground_state": ["The learned potential PET-MAD, first guess at the structure, which DFT may not use (24 atoms): 17 s on 4 vCPUs (AMD EPYC).", "r²SCAN single point, 2 runs (24 atoms): 11 s (3×3×3 k-mesh) and 23 s (32 k-points, spin-polarised) on 4 vCPUs (AMD EPYC).", "r²SCAN single point (24 atoms, 5×5×5 k-mesh): 10 s on 16 vCPUs (AMD EPYC).", "r²SCAN relaxation (24 atoms, 32 k-points, 8 steps): 14 s on 16 vCPUs (AMD EPYC).", "r²SCAN single point with band energies, 3 runs (24 atoms, 32 k-points): from 7 s (bands at 22 k-points) to 11 s (bands at 75 k-points) on 16 vCPUs (AMD EPYC), summing to 27 s.", "r²SCAN+SOC single point with band energies, 2 runs (24 atoms, 3×3×3 k-mesh): 21 s (with a search for the band edges over many further k-points) and 22 s (bands at 14 k-points) on 16 vCPUs (AMD EPYC).", "Together these used 28 vCPU-minutes."]}}